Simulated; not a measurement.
{"formula": "La2Cu15Al2", "space_group": "R-3m", "property": "relaxed structure and formation energy", "method": {"name": "r²SCAN", "program": "dft", "known_error": "On alloys and other crystals with few anions or none in our tests, it missed measured formation enthalpies by 0.05 eV per atom and volumes by 1.5% on average. Its competing phases and elements may have used any of our builds. Put on one zero, their energies agreed within 0.13 meV per atom in nine of ten, but about one magnetic run in fifty ended in another state."}, "notes": ["A learned potential took the relaxation's first steps, and DFT finished it. No distortion of lower symmetry was looked for, except any that an order of spins or orbitals brings, so the crystal may be unstable against one.", "The hull is built from a list of measured and predicted phases of these elements, in the same method. Most of those were relaxed by a learned potential and then loosely by DFT, which in a few left the potential's cell as it was.", "In our tests the cohesive energies of 22 transition metals missed by 0.4 eV per atom on average, and a compound carries its elements' errors in proportion.", "The states at the Fermi level are averaged over about 0.1 eV.", "A label such as Cu1 counts that element's sites, in the structure's order.", "The formation energy is relative to double hcp La, fcc Cu and fcc Al.", "Our list of phases has no other structure of this formula, so none was compared."], "values": {"formation_energy_eV_per_atom": -0.141, "energy_above_hull_meV_per_atom": 48, "cohesive_energy_eV_per_atom": 4.01, "band_gap_eV": 0.0, "states_at_fermi_level_per_eV_per_atom": 0.55, "unenhanced_sommerfeld_coefficient_mJ_per_K2_per_mol_of_atoms": 1.31, "density_g_per_cm3": 7.83, "volume_Å3_per_atom": 14.34, "magnetic_order": "none", "dimensions_of_bonding": 3, "is_polar": false, "nearest_neighbours_Å": {"Cu–Cu": 2.46, "Al–Al": 2.6, "La–Cu": 3.07}, "neighbours": {"La": "18 Cu at 3.07 to 3.43 Å, 1 Al at 3.19 Å and 1 La at 3.75 Å", "Cu1": "8 Cu (4 at 2.46 and 4 at 2.48 Å), 2 Al at 2.62 Å and 2 La at 3.43 Å [icosahedron]", "Cu2": "8 Cu (4 at 2.48, 2 at 2.62 and 2 at 2.67 Å), 2 Al at 2.80 Å and 2 La at 3.09 Å [distorted icosahedron]", "Cu3": "8 Cu at 2.46 to 2.67 Å, 1 Al at 2.62 Å and 3 La (1 at 3.07, 1 at 3.26 and 1 at 3.28 Å) [distorted icosahedron]", "Al": "1 Al at 2.60 Å, 12 Cu (6 at 2.62 and 6 at 2.80 Å) and 1 La at 3.19 Å"}, "lowest_mixture_of_other_formulas": [{"formula": "LaCu9Al4", "space_group": "I4/mcm", "share_of_atoms": 0.368, "formation_energy_eV_per_atom": -0.324, "structure_is_by_analogy": true}, {"formula": "LaCu5", "space_group": "P6/mmm", "share_of_atoms": 0.355, "formation_energy_eV_per_atom": -0.137, "structure_is_from": "the Materials Project"}, {"formula": "LaCu13", "space_group": "Fm-3c", "share_of_atoms": 0.276, "formation_energy_eV_per_atom": -0.077, "structure_is_from": "the Materials Project"}], "energy_above_that_mixture_meV_per_atom": 48}, "structure": {"cell": {"a": 8.61, "c": 12.73}, "sites": [["La", "6c", 0, 0, 0.3525], ["Cu", "9d", 0.5, 0, 0.5], ["Cu", "18f", 0.2885, 0, 0], ["Cu", "18h", 0.1629, 0.8371, 0.1796], ["Al", "6c", 0, 0, 0.1021]], "relaxed_in": "r²SCAN", "before_relaxation": {"source": "a calculated one from the Alexandria database", "space_group": "R-3m", "cell": {"a": 8.71, "c": 12.822}, "sites": [["La", "6c", 0, 0, 0.3524], ["Cu", "9d", 0.5, 0, 0.5], ["Cu", "18f", 0.2905, 0, 0], ["Cu", "18h", 0.1636, 0.8364, 0.1803], ["Al", "6c", 0, 0, 0.1029]]}}, "notes_on_the_results": {"notes": ["The relaxed crystal is itself among the listed phases, one from Alexandria.", "No lower state came from starting with parallel spins."]}, "run_times": {"relaxation_and_ground_state": ["The learned potential PET-MAD, first guess at the structure, which DFT may not use (19 atoms): 14 s on 4 vCPUs (AMD EPYC).", "r²SCAN single point, 4 runs (19 atoms): from 20 s (112 k-points, light settings) to 44 s (112 k-points, spin-polarised, light settings) on 4 vCPUs (Intel Xeon), summing to 2.3 min.", "r²SCAN single point (19 atoms, 400 k-points): 20 s on 16 vCPUs (Intel Xeon).", "r²SCAN relaxation, 2 runs (19 atoms, 5 steps): 18 s (175 k-points) and 23 s (400 k-points) on 16 vCPUs (Intel Xeon).", "r²SCAN single point with band energies (19 atoms, 175 k-points, bands at 98 k-points): 23 s on 16 vCPUs (Intel Xeon).", "Together these used 33 vCPU-minutes."]}}